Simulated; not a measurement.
{"formula": "ScMnPt2", "space_group": "I4/mmm", "property": "Bader charges", "method": {"name": "r²SCAN, with Bader's analysis of the density", "program": "our DFT code", "known_error": "In our tests on over 100 crystals, our DFT code's and VASP's mean charges of an element differed by 0.01 e in the median, and by about 0.3 e at most, in perchlorates, where our DFT code's match a calculation with all the electrons."}, "notes": ["A Bader charge is not an oxidation state: in a salt it's usually smaller, and in an alloy it also counts how the atoms share the space.", "Our own script averages the atoms' charges, and gives any maximum of the density on a bond between two like atoms of a non-metal or metalloid to those atoms.", "Electrons between the atoms, as in an electride, count as an atom's unless the density has a maximum there.", "The values leave out spin–orbit coupling.", "The remaining notes are on the crystal's structure and ground state.", "r²SCAN can give a metal moments that are too large, or that the real one lacks, and can choose the wrong order."], "structure": {"cell": {"a": 4.183, "c": 7.37}, "sites": [["Sc", "2a", 0, 0, 0], ["Mn", "2b", 0, 0, 0.5], ["Pt", "4d", 0, 0.5, 0.25]], "relaxed_in": "r²SCAN", "starting_structure": "a calculated one from the Alexandria database"}, "values": {"mean_charges_e": {"Sc": 1.67, "Mn": 0.85, "Pt": -1.26}, "mean_basin_volumes_Å3": {"Sc": 9.5, "Mn": 11.4, "Pt": 21.8}}, "ground_state": {"method": "r²SCAN", "program": "our DFT code", "energy_above_hull_meV_per_atom": 35, "magnetic_order": "ferromagnetic"}, "notes_on_the_results": {"notes": ["The remaining notes are on the crystal's structure and ground state.", "The crystal lies 35 meV per atom above another structure of this formula, one from OQMD in space group P4/mmm."]}, "run_times": {"this_property": ["Our DFT code, r²SCAN single point with Bader charges (4 atoms, 3,456 k-points, spin-polarised): 33 s on 4 vCPUs (AMD EPYC)."]}}